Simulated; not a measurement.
{"formula": "NiRuRh6", "space_group": "P4/mmm", "property": "plasma frequency and Fermi velocity", "method": {"name": "r²SCAN", "program": "The DFT code and BoltzTraP2 26.3.1", "known_error": "In our tests on 28 metals, its plasma frequencies missed the measured ones by 13% in the median and were mostly too high, most of all in the magnets Fe and FeSn, at 1.7 and 2.6 times the measured."}, "notes": ["BoltzTraP2 interpolated the bands from 16128 irreducible k-points. The sums over the Fermi surface are at 300 K, without spin–orbit coupling. The plasma frequency is Drude's, unscreened. All electrons are taken to have one mean free path λ, which isn't calculated. Correlations that make electrons heavier are left out.", "These are the figures of the magnetic order that is given, and can change much with that order.", "The remaining notes are on the crystal's structure and ground state.", "r²SCAN can give a metal moments that are too large, or that the real one lacks, and can choose the wrong order."], "structure": {"cell": {"a": 3.765, "c": 7.544}, "sites": [["Ni", "1a", 0, 0, 0], ["Ru", "1b", 0, 0, 0.5], ["Rh", "1c", 0.5, 0.5, 0], ["Rh", "1d", 0.5, 0.5, 0.5], ["Rh", "4i", 0, 0.5, 0.25]], "relaxed_in": "r²SCAN", "starting_structure": "a calculated one from the Alexandria database"}, "values": {"plasma_frequency_eV": 5.44, "rms_fermi_velocity_1e5_m_per_s": 3.84, "resistivity_times_mean_free_path_1e-16_ohm_m2": 7.14, "lowest_plasma_frequency_eV": 5.04, "highest_plasma_frequency_eV": 5.62, "resistivity_times_mean_free_path_along_best_axis_1e-16_ohm_m2": 6.69, "resistivity_times_mean_free_path_along_worst_axis_1e-16_ohm_m2": 8.22}, "ground_state": {"method": "r²SCAN", "program": "dft", "energy_above_hull_meV_per_atom": 24, "magnetic_order": "antiferromagnetic"}, "notes_on_the_results": {"notes": ["The plasma frequency is 5.62 eV in the ab plane and 5.04 along c, with a root mean square of 5.44. On their own k-mesh, these sums have 1.03 states per eV and atom at the Fermi level.", "The resistivity times λ is 6.69 × 10⁻¹⁶ Ω m² in the ab plane and 8.22 along c, with a harmonic mean of 7.14."]}, "run_times": {"this_property": ["r²SCAN single point with band energies, 112 runs (16 atoms, 400 k-points, spin-polarised): from 42 s (bands at 72 k-points) to 2.7 min (bands at 284 k-points) on 16 vCPUs, summing to 2.3 h.", "BoltzTraP2, band interpolation and Boltzmann transport, 5 runs (16 atoms, 36 bands): from 6 s (72 irreducible k-points) to 68 s (2,835 irreducible k-points) on 4 vCPUs (AMD EPYC), summing to 1.8 min.", "BoltzTraP2, band interpolation and Boltzmann transport, 2 runs (16 atoms, 36 bands): 7.4 min (7,875 irreducible k-points) and 26 min (16,128 irreducible k-points) on 32 vCPUs.", "Together these used 55 vCPU-hours."]}}